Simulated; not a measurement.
{"formula": "Sr3Ga3N5", "space_group": "P-1", "property": "surface energy and band edges", "of": {"face": "(0 1 0)", "termination": "N, with Sr at 0.78 Å beneath it as cut"}, "method": {"name": "r²SCAN on a slab, with HSE06 for the band edges that are marked so", "program": "dft", "known_error": "In our tests on ten faces, ionisation energies were on average 0.4 eV off in HSE06 and 0.8 in r²SCAN, and up to 1.1 and 1.7 too low (MgO), and seven faces' affinities 0.3 and 0.4 eV off on average, and up to 0.9 and 1.2; the surface energy is untested."}, "notes": ["The band edges are the crystal's own, and leave out the face's states in the gap.", "The cut isn't flat, but goes round some atoms.", "The cut breaks 16.0 Sr–N (2.49 to 3.09 Å) and 4.0 Ga–N (2.00 Å) bonds per nm², for the two new faces together.", "The slab is bare and stoichiometric. A learned potential (PET-OMat) chose its cut and starting positions, from which r²SCAN relaxed it, with its middle held. A reconstruction may have been missed.", "The remaining notes are on the crystal's structure and ground state.", "The gap in r²SCAN is typically 20 to 30% too narrow, by our tests."], "caution": "Some of these results are doubtful; see the notes after them.", "structure": {"cell": {"a": 5.932, "b": 7.212, "c": 8.684, "alpha": 108.36, "beta": 103.6, "gamma": 95.27}, "sites": [["Sr", "2i", 0.1564, 0.1548, 0.2025], ["Sr", "2i", 0.1682, 0.3623, 0.8733], ["Sr", "2i", 0.3184, 0.911, 0.6087], ["Ga", "2i", 0.2088, 0.455, 0.5686], ["Ga", "2i", 0.3776, 0.6212, 0.2845], ["Ga", "2i", 0.4088, 0.8159, 0.973], ["N", "2i", 0.1139, 0.5525, 0.3816], ["N", "2i", 0.2459, 0.723, 0.11], ["N", "2i", 0.2658, 0.0267, 0.9061], ["N", "2i", 0.3389, 0.2131, 0.5272], ["N", "2i", 0.4553, 0.6095, 0.7771]], "relaxed_in": "r²SCAN", "starting_structure": "a measured one from the Crystallography Open Database", "slab": {"atoms": 66, "thickness_A": 20.2, "surface_cell": {"a": 5.93, "b": 8.68, "gamma": 76.4}}}, "values": {"surface_energy_J_per_m2": 1.16, "ionisation_energy_eV": 3.38, "electron_affinity_eV": 1.48, "ionisation_energy_hse06_eV": 3.79, "electron_affinity_hse06_eV": 1.23, "gap_at_face_eV": 1.59, "empty_surface_states_below_conduction_bottom_eV": 0.31, "tensile_surface_stress_averaged_over_directions_N_per_m": 2.6, "outer_atoms_move_out_from_slab_middle_A": {"N": -0.48}}, "ground_state": {"method": "r²SCAN", "program": "dft", "energy_above_hull_meV_per_atom": 0, "magnetic_order": "none"}, "notes_on_the_results": {"notes": ["Relaxing moves Sr atoms by up to 1.3 Å, so the values are of a face that has rearranged, and may no longer end as it was cut."]}, "run_times": {"this_property": ["The learned potential PET-OMat, first guess at the structure, which DFT may not use (22 atoms): 14 s on 4 vCPUs (AMD EPYC).", "The learned potential PET-OMat, screening and relaxations of candidate slabs, 3 runs (at most 128 atoms): from 1.7 min (1 face) to 8.7 min (17 faces) on 16 vCPUs, summing to 12 min.", "r²SCAN relaxation in a fixed cell, 2 runs (44 atoms, 6 k-points, cell with vacuum, 6 steps): 37 to 46 s each on 4 vCPUs.", "r²SCAN single point, 4 runs: from 17 s (22 atoms, 45 k-points) to 57 s (44 atoms, 9 k-points, cell with vacuum) on 4 vCPUs, summing to 2.3 min.", "r²SCAN relaxation in a fixed cell, 4 runs (6 k-points, cell with vacuum): from 23 s (44 atoms, 7 steps) to 33 s (66 atoms, 6 steps) on 16 vCPUs (AMD EPYC), summing to 1.9 min.", "r²SCAN single point, 8 runs: from 10 s (44 atoms, 4 k-points, cell with vacuum) to 32 s (66 atoms, 12 k-points, cell with vacuum) on 16 vCPUs (AMD EPYC), summing to 2.5 min.", "r²SCAN single point with band energies, 3 runs (66 atoms, cell with vacuum): from 59 s (9 k-points, bands at 17 k-points) to 72 s (12 k-points, bands at 29 k-points) on 16 vCPUs (AMD EPYC), summing to 3.3 min.", "r²SCAN single point with band energies, 2 runs (22 atoms, 36 k-points, bands at 1 k-point): 16 to 17 s each on 4 vCPUs (AMD EPYC).", "HSE06 single point, 4 runs: from 32 s (22 atoms, 36 k-points) to 85 s (44 atoms, 6 k-points, cell with vacuum) on 16 vCPUs (AMD EPYC), summing to 3.6 min.", "Together these used 6.6 vCPU-hours.", "These runs were for 3 cuts of its faces together."]}}